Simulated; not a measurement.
{"series": "SiIN(C(CH3)(NCH3))(CH3)*, on the clean faces of conductors", "what_changes": "the face", "about": "These values are gathered from the members' own records, and the series may have further members that aren't given here. A pair of members is compared in the methods that have both. The methods disagree on it if two put it in opposite orders, each by more than any stated margin, and it's otherwise too close to tell if one is within that margin. Signs are counted likewise. A percentage is null where the mean size is within the margin. Agreement between methods doesn't show that they're right.", "quantities": [{"quantity": "the energy of 4 CH4(g) + 2 NH3(g) + SiH4(g) + HI(g) → SiIN(C(CH3)(NCH3))(CH3)* + 9 H2(g), in eV", "methods_and_checks": ["Plane-wave PAW DFT. rev-vdW-DF2 made the structures and vibrations, from starts that learned potentials proposed, and r²SCAN+rVV10, optB88-vdW and RPBE are single points on those structures. optB88-vdW is close kin to rev-vdW-DF2, so their agreement shows little, and RPBE has no dispersion, so it binds large fragments too weakly. A star marks what is adsorbed. Each fragment is alone in its cell on a clean face, where a film that grows is crowded and rough. Energies are electronic, with no zero-point energy unless they say so. Against 9 binding energies of H, O and small molecules on Ru, Rh and Ir, derived from measurements, the mean absolute error was 0.33 eV (29% of the mean size) in rev-vdW-DF2, 0.49 (43%) in r²SCAN+rVV10, 0.33 (29%) in optB88-vdW and 0.29 (25%) in RPBE. In rev-vdW-DF2, all of them were too strong. RPBE's error is mostly that of NH₃ and two alkanes, which it binds too weakly or not at all. In rev-vdW-DF2, 7 differences between them of over 0.2 eV (0.61 on average) were 25% off, and 100% had the right sign. So rev-vdW-DF2 missed our pass mark (0.2 eV and 25%, with differences under 50% off and 85% right in sign). Trends between faces are barely tested. No measured case had a halogen, a precursor or a large ligand, or was on Mo or a compound."], "members": [{"member": "CoSi(100)", "rev-vdW-DF2": 0.85, "r²SCAN+rVV10": 1.18, "optB88-vdW": 0.86, "RPBE": 3.58}, {"member": "CoSi₂(110)", "rev-vdW-DF2": 1.46, "r²SCAN+rVV10": 1.82, "optB88-vdW": 1.31, "RPBE": 4.26}, {"member": "CoSi₂(111)", "rev-vdW-DF2": 1.28, "r²SCAN+rVV10": 1.55, "optB88-vdW": 1.21, "RPBE": 3.82}, {"member": "CsCl-type RuSi(110)", "rev-vdW-DF2": 1.24, "r²SCAN+rVV10": 1.76, "optB88-vdW": 1.06, "RPBE": 3.81}, {"member": "IrSi(011)", "rev-vdW-DF2": 0.03, "r²SCAN+rVV10": 0.2, "optB88-vdW": -0.03, "RPBE": 2.66}, {"member": "MnP-type RhSi(011)", "rev-vdW-DF2": 0.52, "r²SCAN+rVV10": 0.88, "optB88-vdW": 0.46, "RPBE": 3.19}, {"member": "NiSi(010)", "rev-vdW-DF2": 0.85, "r²SCAN+rVV10": 1.08, "optB88-vdW": 0.74, "RPBE": 3.7}, {"member": "NiSi(111)", "rev-vdW-DF2": 1.22, "r²SCAN+rVV10": 1.53, "optB88-vdW": 1.19, "RPBE": 3.83}, {"member": "NiSi₂(111)", "rev-vdW-DF2": 1.93, "r²SCAN+rVV10": 2.36, "optB88-vdW": 1.81, "RPBE": 4.5}, {"member": "ScSi(010)", "note": "In DFT 1 of its 4 starts didn't stay whole, and the lowest of those became SiN(C(CH3)(NCH3))(CH3)* + I*, so this minimum may be a high and short-lived one, whose energy is no guide to how strongly the face binds it.", "rev-vdW-DF2": 0.99, "r²SCAN+rVV10": 1.61, "optB88-vdW": 0.76, "RPBE": 3.8}, {"member": "δ-Ni₂Si(100)", "rev-vdW-DF2": 0.63, "r²SCAN+rVV10": 0.94, "optB88-vdW": 0.62, "RPBE": 3.38}], "agreement": {"margin": 0.05, "all methods but RPBE": {"on_each_member's_sign": {"agree": 10, "disagree": 0, "too_close_to_tell": 1}, "on_each_pair's_order": {"agree": 47, "disagree": 5, "too_close_to_tell": 3}}, "all methods": {"on_each_member's_sign": {"agree": 10, "disagree": 0, "too_close_to_tell": 1}, "on_each_pair's_order": {"agree": 46, "disagree": 6, "too_close_to_tell": 3}}, "r²SCAN+rVV10 against rev-vdW-DF2": {"on_each_member's_sign": {"agree": 10, "disagree": 0, "too_close_to_tell": 1}, "on_each_pair's_order": {"agree": 49, "disagree": 2, "too_close_to_tell": 4}, "mean_difference": 0.355, "mean_absolute_difference_as_percent_of_the_mean_size": 35.5, "mean_absolute_difference_in_changes_between_members_as_percent_of_their_mean_size": 24.7}, "optB88-vdW against rev-vdW-DF2": {"on_each_member's_sign": {"agree": 10, "disagree": 0, "too_close_to_tell": 1}, "on_each_pair's_order": {"agree": 49, "disagree": 1, "too_close_to_tell": 5}, "mean_difference": -0.0918, "mean_absolute_difference_as_percent_of_the_mean_size": 9.4, "mean_absolute_difference_in_changes_between_members_as_percent_of_their_mean_size": 14.7}, "RPBE against rev-vdW-DF2": {"on_each_member's_sign": {"agree": 10, "disagree": 0, "too_close_to_tell": 1}, "on_each_pair's_order": {"agree": 48, "disagree": 0, "too_close_to_tell": 7}, "mean_difference": 2.68, "mean_absolute_difference_as_percent_of_the_mean_size": 268.5, "mean_absolute_difference_in_changes_between_members_as_percent_of_their_mean_size": 21.9}}}]}